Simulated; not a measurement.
{"formula": "Zr2CoGa8", "space_group": "P4/mmm", "property": "electric field gradients and quadrupole couplings", "method": {"name": "r²SCAN", "program": "dft", "known_error": "In our tests on 74 crystals, 83 quadrupole couplings of various elements lay typically 10% from the measured ones, and within 25% four times in five, though small ones can be far off."}, "notes": ["The gradients are for atoms at rest. Vzz is the tensor's principal value of largest size. A coupling is the size of eQVzz/h, for the isotope's tabulated quadrupole moment Q (Stone, IAEA, INDC(NDS)-0833, 2021). A site's number counts its element's sites in the structure's order.", "The remaining notes are on the crystal's structure and ground state.", "r²SCAN puts the magnetic metals Cr, Fe and Co too low in energy beside many of their compounds, so one that has been made can seem unstable, most of all where that element is among its competing phases."], "caution": "Some of these results are doubtful; see the notes after them.", "values": {"sites": {"Zr": {"Vzz_1e21_V_per_m2": -1.41, "asymmetry": 0.0, "isotope": "91Zr", "quadrupole_coupling_size_MHz": 5.99, "highest_NQR_line_MHz": 1.8}, "Co": {"Vzz_1e21_V_per_m2": 1.51, "asymmetry": 0.0, "isotope": "59Co", "quadrupole_coupling_size_MHz": 15.3, "highest_NQR_line_MHz": 3.29}, "Ga1": {"Vzz_1e21_V_per_m2": 8.68, "asymmetry": 0.09, "Vzz_axis": "at right angles to c", "isotope": "69Ga", "quadrupole_coupling_size_MHz": 35.9, "highest_NQR_line_MHz": 18.0}, "Ga2": {"Vzz_1e21_V_per_m2": 6.56, "asymmetry": 0.0, "Vzz_axis": "along c", "isotope": "69Ga", "quadrupole_coupling_size_MHz": 27.1, "highest_NQR_line_MHz": 13.6}, "Ga3": {"Vzz_1e21_V_per_m2": 12.2, "asymmetry": 0.52, "Vzz_axis": "at right angles to c", "isotope": "69Ga", "quadrupole_coupling_size_MHz": 50.6, "highest_NQR_line_MHz": 26.4}}}, "structure": {"cell": {"a": 4.098, "c": 10.668}, "sites": [["Zr", "2g", 0, 0, 0.3107], ["Co", "1a", 0, 0, 0], ["Ga", "2e", 0, 0.5, 0.5], ["Ga", "2h", 0.5, 0.5, 0.3068], ["Ga", "4i", 0, 0.5, 0.12]], "relaxed_in": "r²SCAN", "starting_structure": "a calculated one from the Alexandria database"}, "ground_state": {"method": "r²SCAN", "program": "dft", "energy_above_hull_meV_per_atom": 9, "magnetic_order": "none"}, "notes_on_the_results": {"notes": ["By Löwdin's projections, Ga1's p orbital along the axis of Vzz holds 0.58 electrons, and the two across it 0.75 each on average; Ga2's p orbital along the axis of Vzz holds 0.62 electrons, and the two across it 0.75 each on average; Ga3's p orbital along the axis of Vzz holds 0.56 electrons, and the two across it 0.79 each on average. These counts move charge from anions to cations, so they compare only between sites with like neighbours, and to about 0.03 electron. In our tests such counts followed large changes of a gradient, but not always those of about 10%.", "At Zr and Co, a coarser mesh of k-points may change the gradient by up to a quarter, or by 0.04 × 10²¹ V/m² where it is small."]}, "run_times": {"this_property": ["r²SCAN single point with electric field gradients (11 atoms, 968 k-points): 11 s on 16 vCPUs (AMD EPYC).", "r²SCAN single point with electric field gradients (11 atoms, 486 k-points): 27 s on 4 vCPUs (AMD EPYC).", "r²SCAN single point (11 atoms, 486 k-points): 26 s on 4 vCPUs (AMD EPYC).", "Together these used 6.5 vCPU-minutes."]}}